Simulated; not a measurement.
{"formula": "GaS", "space_group": "P6_3/mmc", "property": "the band gap in LAK, TASK, mTASK or HLE17, semilocal stand-ins for a hybrid", "method": {"name": "a meta-GGA made for gaps, starting from the crystal as relaxed in r²SCAN+rVV10", "program": "VASP 6.6.1", "settings": {"functional": "LAK"}, "run_in": "LAK", "in_general": "Each meta-GGA is self-consistent on the ground state's structure and magnetic order, without spin–orbit coupling. In our tests against measured gaps, mean errors for s–p semiconductors and wide-gap insulators were: TASK +0.1 and −0.5 eV, mTASK +0.4 and +0.5, LAK −0.2 and −2.4, HLE17 −0.3 and −1.7, and r²SCAN −0.6 and −2.5. All were low for oxides with empty d shells, and TASK averaged −0.7 in oxides and fluorides. VASP gives the levels, and our own scripts find the band edges. Any check in GPAW calls Libxc through a wrapper of our own for LAK and HLE17, and makes some of its PAW files afresh."}, "structure": {"cell": {"a": 3.579, "c": 15.565}, "sites": [["Ga", "4f", "1/3", "2/3", 0.1717], ["S", "4f", "1/3", "2/3", 0.6029]], "relaxed_in": "r²SCAN+rVV10", "starting_structure": "a measured one from the Crystallography Open Database"}, "values": {"band_gap_in_LAK_in_eV": 2.23, "excess_of_the_least_direct_gap_over_the_band_gap_in_LAK_in_eV": 0.47}, "notes_on_the_results": {"notes": ["Band gap in LAK, by VASP, on the structure that r²SCAN+rVV10 gave: 2.23 eV, indirect, from Γ to M. The least direct gap is 2.69 eV, at Γ.", "Band gap in r²SCAN+rVV10 itself, by our DFT code in the ground state: 1.86 eV, indirect, from Γ to M."]}, "run_times": {"this_calculation": ["VASP, LAK ground state and band-edge search (8 atoms, 98 k-points): 1.9 min on 16 vCPUs (AMD EPYC)."]}}